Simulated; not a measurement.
{"formula": "NH4FeBP2O8(OH)", "space_group": "P2_1/c", "property": "magnetic ordering temperature, exchange couplings and magnons", "method": {"name": "r²SCAN+U (U = 2.5 eV on Fe) fit to collinear orders' energies, with a classical Monte Carlo", "program": "The DFT code and UppASD 6.0.2", "known_error": "On oxides and fluorides with a U it was mostly too low, and came within a quarter of the measured ordering temperature for 7 of 9 in our first test but only 1 of 11 in a second, where it gave 0.1 to 2 times the measured one, and it was far too high for a ferromagnetic iodide."}, "notes": ["These values belong to the calculated collinear order, which may well not be the real one, and another order would have others.", "The couplings are from the energies of collinear orders, with the relaxed crystal held. 24 runs were made, in cells of up to 152 atoms. The k-meshes have 8 to 18 points.", "The magnons are from linear spin-wave theory without anisotropy.", "The Curie–Weiss temperature is much rougher than an ordering temperature, and can have the wrong sign where couplings compete.", "A coupling's neighbours are the number of such pairs that an atom of its first site has, on average.", "With the same couplings, quantum spins S would have mean-field and Curie–Weiss temperatures (S + 1)/S times as large as these classical ones.", "With a U the couplings and magnons may still be too strong. Classical spins order too low, which can hide that in the temperature.", "The remaining notes are on the crystal's structure and ground state.", "In our tests on oxides, the gap in r²SCAN with a U missed measured ones by 0.5 eV on average, and was about as often too wide as too narrow.", "r²SCAN+U can choose the wrong magnetic order, or give one to a crystal that really has none."], "values": {"neel_temperature_K": 21, "mean_field_temperature_K": 43, "curie_weiss_temperature_K": -56, "model_keeps_the_order": true, "magnon_bandwidth_meV": 5.1, "fastest_magnon_speed_km_per_s": 2.1, "slowest_magnon_speed_km_per_s": 0.86, "mean_spins_with_what_they_induce_μB": {"Fe": 5.0}, "chief_couplings": [{"pair": "Fe–Fe", "distance_Å": 5.12, "neighbours": 2, "spins": "opposed", "J_meV": -2.22}, {"pair": "Fe–Fe", "distance_Å": 5.16, "neighbours": 1, "spins": "parallel", "J_meV": -1.67}, {"pair": "Fe–Fe", "distance_Å": 5.92, "neighbours": 1, "spins": "parallel", "J_meV": 0.04}, {"pair": "Fe–Fe", "distance_Å": 6.28, "neighbours": 2, "spins": "opposed", "J_meV": -4.05}, {"pair": "Fe–Fe", "distance_Å": 8.26, "neighbours": 2, "spins": "parallel", "J_meV": -0.01}, {"pair": "Fe–Fe", "distance_Å": 8.35, "neighbours": 2, "spins": "opposed", "J_meV": -0.12}]}, "structure": {"cell": {"a": 9.47, "b": 8.265, "c": 9.764, "beta": 103.13}, "sites": [["N", "4e", 0.1747, 0.0932, 0.0686], ["H", "4e", 0.1088, 0.1874, 0.0266], ["H", "4e", 0.1389, 0.0463, 0.1532], ["H", "4e", 0.1738, 0.005, -0.006], ["H", "4e", 0.2776, 0.1353, 0.1068], ["H", "4e", 0.3963, 0.0836, 0.5019], ["Fe", "4e", 0.2111, 0.6563, 0.934], ["B", "4e", 0.3323, 0.0661, 0.6902], ["P", "4e", 0.0772, 0.5572, 0.2053], ["P", "4e", 0.4207, 0.7442, 0.7229], ["O", "4e", 0.0732, 0.514, 0.8047], ["O", "4e", 0.0865, 0.6623, 0.0789], ["O", "4e", 0.1165, 0.6479, 0.3461], ["O", "4e", 0.1873, 0.0867, 0.7162], ["O", "4e", 0.3123, 0.0519, 0.5357], ["O", "4e", 0.3501, 0.632, 0.8109], ["O", "4e", 0.3638, 0.7186, 0.5666], ["O", "4e", 0.407, 0.5757, 0.2642], ["O", "4e", 0.4117, 0.2146, 0.7384]], "relaxed_in": "r²SCAN+U (U = 2.5 eV on Fe)", "starting_structure": "a measured one from the Crystallography Open Database"}, "ground_state": {"method": "r²SCAN+U", "program": "dft", "energy_above_hull_meV_per_atom": 0, "magnetic_order": "antiferromagnetic"}, "notes_on_the_results": {"notes": ["They are fitted to E = −Σ J e·e over pairs of unit vectors, so a positive J favours parallel spins. There are 12 couplings, out to 9.1 Å, which take in those of longer bonds. Of the couplings, 6 are too small to tell from none, and taken as none. The fit misses the energies by 0.01 meV per spin, where those energies span 13 meV per spin.", "All of one atom's couplings add up to: Fe +11.1 meV. In such a sum each counts as positive where it favours this order. In the model, parallel spins lie 13 meV per spin above this order, with the structure held.", "In the model this order is stable against every small turn, so no spiral, canting or other order lies lower."]}, "run_times": {"this_property": ["r²SCAN+U single point, 24 runs (spin-polarised): from 19 s (76 atoms, 18 k-points) to 48 s (152 atoms, 9 k-points) on 16 vCPUs (AMD EPYC), summing to 12 min.", "UppASD, classical Heisenberg Monte Carlo temperature scan with the model's ground state and spin waves (4 spins and 20 couplings per cell, supercells of some thousands of spins): 24 s on 16 vCPUs (AMD EPYC).", "Together these used 3.4 vCPU-hours."]}}